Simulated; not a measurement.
{"subject": "A step of wet etching: the Si–O bond of Si(OSiH₃)F₂–OSiH₃, attacked in water by water, with no further water molecules", "context": "The cluster is a free molecule that stands for one site of SiO₂, with no lattice to hold it. The etchant is met in rinses and every aqueous bath. Clusters and etchants are crossed systematically, so this needn't be a workable etch, and one step's rate isn't a film's etch rate.", "cluster_smiles": "F[Si:1](F)(O[SiH3])[O:2][SiH3]", "etchant_smiles": "[OH2:3]", "numbered_atoms": "1 is the centre, 2 leaves it, and 3 or an atom like it attacks. Protons on N, O, S and halogens are free to move, so the names are of the starting forms.", "total_charge": 0, "method": {"search": "A learned potential (OrbMol-v2), with a correction for the solvent that we fitted to DFT, searched at random for the complexes, intermediates and saddles, with protons passing directly or by way of the other molecules. It kept only paths on which the named etchant breaks the named bond, though a water may bind the centre too, and which leave the cluster's other bonds whole. So an attack by another of the molecules, on another bond or on a capping group may be faster. Most of that search ran on a quicker network that we taught to copy the potential, which then refined the lowest. All structures are closed shells, so no path by way of radicals, or of the solid's own electrons and holes, was searched.", "structures_and_vibrations": "B3LYP-D4 in PySCF, in a C-PCM continuum of water with SMD's radii (but at least 2 Å for metals), then converged the lowest candidates, followed each saddle downhill to both its ends by relaxations in short steps, and gave the vibrations, by differences of its forces. Its basis is def2-SVP on H to F, and def2-TZVP on heavier atoms without the main groups' f functions, with diffuse functions on N, chalcogens and halogens. Every structure, vibration and energy here is from DFT or beyond. ", "energies": "Final energies are single points by PySCF, in the def2-TZVPD basis with density fitting, in SMD's continuum of water at 25 °C, with SMD18's radii for Br and I and at least 2 Å for each metal. Elements past Kr have def2's scalar-relativistic core potentials, and there is no other relativity, no spin–orbit coupling and no counterpoise correction. The second continuum is C-PCM, with 1.2 times the van der Waals radii (1.32 Å for H, and at least 2.4 Å for metals) and no surface tensions. The values in a vacuum are on the same structures. There most ions with two or more negative charges don't bind their last electrons, which only the basis holds in. CCSD(T) is a composite estimate of its basis limit in a vacuum, with ωB97M-V's solvation energy added: Hartree–Fock in quadruple zeta, MP2's correlation extrapolated from triple and quadruple zeta (both by PySCF), and Psi4's DLPNO-CCSD(T) less its local MP2 in triple zeta, with its normal cut-offs, but for a tight one on pairs and looser ones on triples. The bases are jun-cc-pV(n+d)Z for H, B to F and Al to Cl, cc-pwCVnZ for the d block, and aug-cc-pwCVnZ less its highest diffuse shell for the heavier p block, with core potentials from Cu on. The d block's outer cores and the heavier p block's d shells are correlated, and other cores are frozen. On 14 small reactions of ours, the local approximation was 0.014 eV (0.6% of their mean size) from canonical CCSD(T) on average, and at most 0.04 eV (3%), and bound every complex a little too weakly.", "charges_and_bond_orders": "Charges, Wiberg's bond orders (both in intrinsic atomic orbitals) and frontier levels are ωB97M-V's in SMD. Atoms are numbered by their lines in that point's own structure, and angles are in degrees.", "free_energies": "A free energy adds to each method's energy the zero-point and thermal terms of a rigid rotor and harmonic oscillator, with Grimme's free-rotor entropy for soft modes, at 1 mol/L. Each state is the lowest arrangement that was found for it, with no symmetry number or entropy of conformers, so values are for one bond. Changes of conformer and of hydrogen bonds, the moves of protons away from an intermediate's centre or within the reactants' and products' complexes, and a metal's uptake of water are all taken to be fast.", "barriers_and_rates": "The barrier is the largest rise in free energy along the path, from the separate reactants, their complex, or any intermediate that is reached before that rise's top. B3LYP-D4, with estimated thermal terms, judges which minima off the path are so reached. But where such a minimum seemed deep enough to raise the barrier, and its way in lay within about 30 kJ/mol of that top, ωB97M-V at 25 °C settles it for all methods. Every method's barrier is along the path that is lowest by ωB97M-V, which needn't be its own lowest. Rates are Eyring's, with no tunnelling or recrossing. The continuum is that of pure water at 25 °C at every temperature, which is a rough stand-in for a hot or concentrated bath, and its own entropy is counted in the energy. Bringing molecules together costs a gas's entropy here, so a barrier from the separate reactants probably grows too fast with temperature, by roughly 15 kJ/mol in 100 K, and these rates give no reliable activation energy."}, "known_errors": "These calculations missed their check against measurements, in every method. On 31 measured rates of molecules in water, ωB97M-V's barriers are 13 kJ/mol (17%) off on average, which is over a hundredfold in rate. It orders 49 of 53 clearly different pairs of molecules' rates rightly, but its differences are about as far off as the measured ones are large. Against 19 etch rates of Si, Ge and their compounds, each taken as one site's barrier, it's 27 kJ/mol (30%) off, and orders only 16 of 21 clear pairs rightly, so it doesn't predict selectivities. Its 22 activation energies are 30 kJ/mol (51%) too low on average. No molecule tested an oxidation, fluoride's attack on Si, or any bond of Si or Ge but Si–O, and nothing tested HfO₂, ZrO₂, a low-k film or any III–V compound but AlN. For Si–O bonds, ωB97M-V's barriers are 13 kJ/mol (19%) too high on average for four methylsiloxanes with H₃O⁺ and OH⁻, but 30 (30%) too low against six etch rates of silica. In our own tests, three new searches in place of the one, with an earlier and less thorough way of following them up, moved 102 barriers by 4 kJ/mol (6%) on average, 13 of them by over 10, and by at most 26. Converging and vibrating the structures again in a triple-zeta basis on every atom moved 21 smaller cases' barriers by 1.2 kJ/mol (1.4%) on average, and by at most 4. The forces leave out the grid's response. Adding it, on a finer grid, moved 34 structures' free energies by 0.3 kJ/mol on average (0.4% of a typical barrier), and by at most 3.", "separate_reactants": {"about": "The zero of every level is the cluster alone at 1 mol/L, and the etchant together with its waters at 55.3 mol/L, each in the continuum.", "cluster": {"centre": "Si2", "centre's_charge": 2.09, "centre's_neighbours": [{"atoms": "Si2–O6", "group": "O(Si), which leaves", "length_ang": 1.59, "bond_order": 0.78, "charge": -1.02, "hydrogen_bonds_accepted": 0}, {"atoms": "Si2–F1", "group": "F", "length_ang": 1.597, "bond_order": 0.64, "charge": -0.58, "hydrogen_bonds_accepted": 0, "angle_from_the_leaving_atom": 109}, {"atoms": "Si2–F3", "group": "F", "length_ang": 1.596, "bond_order": 0.64, "charge": -0.58, "hydrogen_bonds_accepted": 0, "angle_from_the_leaving_atom": 109}, {"atoms": "Si2–O4", "group": "O(Si)", "length_ang": 1.589, "bond_order": 0.78, "charge": -1.02, "hydrogen_bonds_accepted": 0, "angle_from_the_leaving_atom": 115}], "highest_filled_eV": -11.351, "lowest_empty_eV": 0.655, "imaginary_modes_counted_as_real_per_cm": ["36i"]}, "etchant_with_its_waters": {"molecules": "H₂O", "highest_filled_eV": -11.678}}, "mechanism": "direct: no adduct of the new group was found to lie on the path", "lowest_path_found": [{"point": "the reactants' complex", "molecules": "Si₃H₆O₂F₂ + H₂O", "free_energy_at_25_C_kJ_per_mol": {"ωB97M-V": 13.4, "PBE0-D3(BJ)": 16.6, "r²SCAN-D4": 12.9, "LC-ωPBE-D3(BJ)": 17.0, "CCSD(T)": 15.7, "ωB97M-V in C-PCM": 13.0}, "energy_without_thermal_terms_by_ωB97M-V_kJ_per_mol": -17.2, "centre": "Si2", "centre's_charge": 2.07, "centre's_neighbours": [{"atoms": "Si2–O6", "group": "O(Si), which leaves", "length_ang": 1.593, "bond_order": 0.77, "charge": -1.02, "hydrogen_bonds_accepted": 0}, {"atoms": "Si2–F1", "group": "F", "length_ang": 1.596, "bond_order": 0.64, "charge": -0.57, "hydrogen_bonds_accepted": 0, "angle_from_the_leaving_atom": 111}, {"atoms": "Si2–F3", "group": "F", "length_ang": 1.602, "bond_order": 0.63, "charge": -0.58, "hydrogen_bonds_accepted": 0, "angle_from_the_leaving_atom": 107}, {"atoms": "Si2–O4", "group": "O(Si)", "length_ang": 1.592, "bond_order": 0.77, "charge": -1.02, "hydrogen_bonds_accepted": 0, "angle_from_the_leaving_atom": 116}]}, {"point": "saddle 1", "what": "Between the two ends of its descents, Si2–O8 forms, Si2–O6 breaks and H15 moves from O8 to O6.", "unstable_mode_per_cm": "1368i", "that_mode_mostly_changes": ["O6–H15", "O8–H15"], "free_energy_at_25_C_kJ_per_mol": {"ωB97M-V": 126.0, "PBE0-D3(BJ)": 123.1, "r²SCAN-D4": 117.3, "LC-ωPBE-D3(BJ)": 124.4, "CCSD(T)": 138.8, "ωB97M-V in C-PCM": 127.1}, "energy_without_thermal_terms_by_ωB97M-V_kJ_per_mol": 93.4, "centre": "Si2", "centre's_charge": 2.01, "centre's_neighbours": [{"atoms": "Si2–O6", "group": "O(Si), which leaves", "length_ang": 1.872, "bond_order": 0.41, "charge": -0.95, "hydrogen_bonds_accepted": 0}, {"atoms": "Si2–F1", "group": "F", "length_ang": 1.623, "bond_order": 0.61, "charge": -0.58, "hydrogen_bonds_accepted": 0, "angle_from_the_leaving_atom": 90}, {"atoms": "Si2–F3", "group": "F", "length_ang": 1.648, "bond_order": 0.57, "charge": -0.61, "hydrogen_bonds_accepted": 0, "angle_from_the_leaving_atom": 164}, {"atoms": "Si2–O4", "group": "O(Si)", "length_ang": 1.622, "bond_order": 0.73, "charge": -1.02, "hydrogen_bonds_accepted": 0, "angle_from_the_leaving_atom": 95}, {"atoms": "Si2–O8", "group": "OH₂", "length_ang": 1.739, "bond_order": 0.56, "charge": -0.78, "hydrogen_bonds_accepted": 0, "angle_from_the_leaving_atom": 73}], "other_changing_bonds": [{"atoms": "O6–H15", "length_ang": 1.252, "bond_order": 0.36}, {"atoms": "O8–H15", "length_ang": 1.192, "bond_order": 0.42}]}, {"point": "the products' complex", "molecules": "Si₂H₄O₂F₂ + SiH₄O", "free_energy_at_25_C_kJ_per_mol": {"ωB97M-V": 27.8, "PBE0-D3(BJ)": 25.3, "r²SCAN-D4": 24.4, "LC-ωPBE-D3(BJ)": 29.1, "CCSD(T)": 31.4, "ωB97M-V in C-PCM": 27.5}, "energy_without_thermal_terms_by_ωB97M-V_kJ_per_mol": -6.8, "centre": "Si2", "centre's_charge": 2.07, "centre's_neighbours": [{"atoms": "Si2–O6", "group": "OH(Si), which leaves", "length_ang": 3.536, "bond_order": 0, "charge": -0.86, "hydrogen_bonds_accepted": 1}, {"atoms": "Si2–F1", "group": "F", "length_ang": 1.6, "bond_order": 0.63, "charge": -0.58, "hydrogen_bonds_accepted": 0}, {"atoms": "Si2–F3", "group": "F", "length_ang": 1.597, "bond_order": 0.64, "charge": -0.58, "hydrogen_bonds_accepted": 0}, {"atoms": "Si2–O4", "group": "O(Si)", "length_ang": 1.594, "bond_order": 0.77, "charge": -1.02, "hydrogen_bonds_accepted": 0}, {"atoms": "Si2–O8", "group": "OH", "length_ang": 1.603, "bond_order": 0.82, "charge": -0.93, "hydrogen_bonds_accepted": 0}]}], "barrier": {"at_25_C_kJ_per_mol": {"ωB97M-V": 126.0, "PBE0-D3(BJ)": 123.1, "r²SCAN-D4": 117.3, "LC-ωPBE-D3(BJ)": 124.4, "CCSD(T)": 138.8, "ωB97M-V in C-PCM": 127.1}, "range_over_the_methods_kJ_per_mol": 21.5, "that_range_as_percent_of_ωB97M-V's_barrier": 17, "by_ωB97M-V_it_runs": "from the separate reactants to saddle 1", "its_parts_by_ωB97M-V_kJ_per_mol": {"energy_in_a_vacuum": 99.6, "the_continuum": -6.2, "zero_point_energy": 0.9, "thermal_enthalpy": -5.4, "minus_T_times_entropy": 37.1}, "the_same_rise_by_the_structures'_B3LYP-D4_kJ_per_mol": 136.7}, "rates": [{"celsius": 25, "barrier_by_ωB97M-V_kJ_per_mol": 126.0, "log10_of_the_rate_per_second_in_pure_water": {"ωB97M-V": -9.3, "PBE0-D3(BJ)": -8.8, "r²SCAN-D4": -7.8, "LC-ωPBE-D3(BJ)": -9.0, "CCSD(T)": -11.5, "ωB97M-V in C-PCM": -9.5}}, {"celsius": 80, "barrier_by_ωB97M-V_kJ_per_mol": 132.4, "log10_of_the_rate_per_second_in_pure_water": {"ωB97M-V": -6.7, "PBE0-D3(BJ)": -6.3, "r²SCAN-D4": -5.4, "LC-ωPBE-D3(BJ)": -6.5, "CCSD(T)": -8.6, "ωB97M-V in C-PCM": -6.9}}, {"celsius": 160, "barrier_by_ωB97M-V_kJ_per_mol": 141.4, "log10_of_the_rate_per_second_in_pure_water": {"ωB97M-V": -4.1, "PBE0-D3(BJ)": -3.7, "r²SCAN-D4": -3.0, "LC-ωPBE-D3(BJ)": -3.9, "CCSD(T)": -5.6, "ωB97M-V in C-PCM": -4.2}}], "another_path": {"mechanism": "associative: the centre takes a new group, and the bond breaks afterwards", "points": ["the reactants' complex", {"point": "saddle 2", "what": "Between the two ends of its descents, Si2–O8 forms.", "unstable_mode_per_cm": "122i", "that_mode_mostly_changes": ["Si2–O8"], "free_energy_at_25_C_kJ_per_mol": {"ωB97M-V": 36.3, "PBE0-D3(BJ)": 41.5, "r²SCAN-D4": 35.6, "LC-ωPBE-D3(BJ)": 41.9, "CCSD(T)": 43.1, "ωB97M-V in C-PCM": 36.9}, "energy_without_thermal_terms_by_ωB97M-V_kJ_per_mol": -2.3, "centre": "Si2", "centre's_charge": 2.01, "centre's_neighbours": [{"atoms": "Si2–O6", "group": "O(Si), which leaves", "length_ang": 1.613, "bond_order": 0.74, "charge": -1.02, "hydrogen_bonds_accepted": 0}, {"atoms": "Si2–F1", "group": "F", "length_ang": 1.607, "bond_order": 0.63, "charge": -0.58, "hydrogen_bonds_accepted": 0, "angle_from_the_leaving_atom": 116}, {"atoms": "Si2–F3", "group": "F", "length_ang": 1.646, "bond_order": 0.57, "charge": -0.6, "hydrogen_bonds_accepted": 0, "angle_from_the_leaving_atom": 100}, {"atoms": "Si2–O4", "group": "O(Si)", "length_ang": 1.613, "bond_order": 0.74, "charge": -1.02, "hydrogen_bonds_accepted": 0, "angle_from_the_leaving_atom": 121}, {"atoms": "Si2–O8", "group": "OH₂", "length_ang": 2.248, "bond_order": 0.22, "charge": -0.71, "hydrogen_bonds_accepted": 0, "angle_from_the_leaving_atom": 81}]}, {"point": "intermediate 1", "what": "an adduct", "molecules": "Si₃H₈O₃F₂", "free_energy_at_25_C_kJ_per_mol": {"ωB97M-V": 34.7, "PBE0-D3(BJ)": 39.7, "r²SCAN-D4": 33.4, "LC-ωPBE-D3(BJ)": 39.1, "CCSD(T)": 42.2, "ωB97M-V in C-PCM": 37.4}, "energy_without_thermal_terms_by_ωB97M-V_kJ_per_mol": -7.0, "centre": "Si2", "centre's_charge": 2.0, "centre's_neighbours": [{"atoms": "Si2–O6", "group": "O(Si), which leaves", "length_ang": 1.626, "bond_order": 0.72, "charge": -1.02, "hydrogen_bonds_accepted": 0}, {"atoms": "Si2–F1", "group": "F", "length_ang": 1.666, "bond_order": 0.55, "charge": -0.61, "hydrogen_bonds_accepted": 0, "angle_from_the_leaving_atom": 97}, {"atoms": "Si2–F3", "group": "F", "length_ang": 1.615, "bond_order": 0.62, "charge": -0.58, "hydrogen_bonds_accepted": 0, "angle_from_the_leaving_atom": 120}, {"atoms": "Si2–O4", "group": "O(Si)", "length_ang": 1.627, "bond_order": 0.72, "charge": -1.02, "hydrogen_bonds_accepted": 0, "angle_from_the_leaving_atom": 121}, {"atoms": "Si2–O8", "group": "OH₂", "length_ang": 2.047, "bond_order": 0.3, "charge": -0.68, "hydrogen_bonds_accepted": 0, "angle_from_the_leaving_atom": 83}]}, {"point": "saddle 3", "what": "Between the two ends of its descents, H15 moves from O8 to O6.", "unstable_mode_per_cm": "1394i", "that_mode_mostly_changes": ["O6–H15", "O8–H15"], "free_energy_at_25_C_kJ_per_mol": {"ωB97M-V": 126.7, "PBE0-D3(BJ)": 123.8, "r²SCAN-D4": 117.6, "LC-ωPBE-D3(BJ)": 125.4, "CCSD(T)": 139.2, "ωB97M-V in C-PCM": 126.8}, "energy_without_thermal_terms_by_ωB97M-V_kJ_per_mol": 94.8, "centre": "Si2", "centre's_charge": 2.01, "centre's_neighbours": [{"atoms": "Si2–O6", "group": "O(Si), which leaves", "length_ang": 1.842, "bond_order": 0.44, "charge": -0.95, "hydrogen_bonds_accepted": 0}, {"atoms": "Si2–F1", "group": "F", "length_ang": 1.618, "bond_order": 0.62, "charge": -0.58, "hydrogen_bonds_accepted": 0, "angle_from_the_leaving_atom": 91}, {"atoms": "Si2–F3", "group": "F", "length_ang": 1.659, "bond_order": 0.56, "charge": -0.61, "hydrogen_bonds_accepted": 0, "angle_from_the_leaving_atom": 165}, {"atoms": "Si2–O4", "group": "O(Si)", "length_ang": 1.626, "bond_order": 0.72, "charge": -1.02, "hydrogen_bonds_accepted": 0, "angle_from_the_leaving_atom": 93}, {"atoms": "Si2–O8", "group": "OH₂", "length_ang": 1.741, "bond_order": 0.56, "charge": -0.78, "hydrogen_bonds_accepted": 0, "angle_from_the_leaving_atom": 74}], "other_changing_bonds": [{"atoms": "O6–H15", "length_ang": 1.251, "bond_order": 0.36}, {"atoms": "O8–H15", "length_ang": 1.194, "bond_order": 0.41}]}, {"point": "intermediate 2", "what": "an adduct", "molecules": "Si₃H₈O₃F₂", "free_energy_at_25_C_kJ_per_mol": {"ωB97M-V": 52.6, "PBE0-D3(BJ)": 57.8, "r²SCAN-D4": 53.6, "LC-ωPBE-D3(BJ)": 55.5, "CCSD(T)": 61.6, "ωB97M-V in C-PCM": 54.2}, "energy_without_thermal_terms_by_ωB97M-V_kJ_per_mol": 8.7, "centre": "Si2", "centre's_charge": 2.0, "centre's_neighbours": [{"atoms": "Si2–O6", "group": "OH(Si), which leaves", "length_ang": 1.985, "bond_order": 0.32, "charge": -0.81, "hydrogen_bonds_accepted": 0}, {"atoms": "Si2–F1", "group": "F", "length_ang": 1.619, "bond_order": 0.61, "charge": -0.59, "hydrogen_bonds_accepted": 0, "angle_from_the_leaving_atom": 85}, {"atoms": "Si2–F3", "group": "F", "length_ang": 1.666, "bond_order": 0.55, "charge": -0.62, "hydrogen_bonds_accepted": 0, "angle_from_the_leaving_atom": 178}, {"atoms": "Si2–O4", "group": "O(Si)", "length_ang": 1.636, "bond_order": 0.69, "charge": -1.02, "hydrogen_bonds_accepted": 0, "angle_from_the_leaving_atom": 82}, {"atoms": "Si2–O8", "group": "OH", "length_ang": 1.642, "bond_order": 0.76, "charge": -0.91, "hydrogen_bonds_accepted": 0, "angle_from_the_leaving_atom": 85}]}, {"point": "saddle 4", "what": "Between the two ends of its descents, Si2–O6 breaks.", "unstable_mode_per_cm": "152i", "that_mode_mostly_changes": ["Si2–O6"], "free_energy_at_25_C_kJ_per_mol": {"ωB97M-V": 52.0, "PBE0-D3(BJ)": 57.6, "r²SCAN-D4": 52.9, "LC-ωPBE-D3(BJ)": 56.9, "CCSD(T)": 60.8, "ωB97M-V in C-PCM": 52.6}, "energy_without_thermal_terms_by_ωB97M-V_kJ_per_mol": 12.3, "note": "By ωB97M-V, with the thermal terms, it lies under a neighbouring minimum, and so is no barrier from that side.", "centre": "Si2", "centre's_charge": 2.02, "centre's_neighbours": [{"atoms": "Si2–O6", "group": "OH(Si), which leaves", "length_ang": 2.264, "bond_order": 0.2, "charge": -0.84, "hydrogen_bonds_accepted": 0}, {"atoms": "Si2–F1", "group": "F", "length_ang": 1.605, "bond_order": 0.63, "charge": -0.58, "hydrogen_bonds_accepted": 0, "angle_from_the_leaving_atom": 81}, {"atoms": "Si2–F3", "group": "F", "length_ang": 1.639, "bond_order": 0.59, "charge": -0.6, "hydrogen_bonds_accepted": 0, "angle_from_the_leaving_atom": 178}, {"atoms": "Si2–O4", "group": "O(Si)", "length_ang": 1.617, "bond_order": 0.72, "charge": -1.01, "hydrogen_bonds_accepted": 0, "angle_from_the_leaving_atom": 79}, {"atoms": "Si2–O8", "group": "OH", "length_ang": 1.628, "bond_order": 0.77, "charge": -0.9, "hydrogen_bonds_accepted": 0, "angle_from_the_leaving_atom": 81}]}, "the products' complex"], "barrier_at_25_C_kJ_per_mol": {"ωB97M-V": 126.7, "PBE0-D3(BJ)": 123.8, "r²SCAN-D4": 117.6, "LC-ωPBE-D3(BJ)": 125.4, "CCSD(T)": 139.2, "ωB97M-V in C-PCM": 126.8}}, "net_reaction": {"about": "That bond's reaction with the neutral reagent, between separate molecules in the continuum with no explicit water, each at 1 mol/L but for water, which is pure. Against eight measured equilibria, ωB97M-V's net reactions are 28 kJ/mol (109%) too favourable for the four in which HF replaces a borate's OH, and 6 (47%) off on average for the rest.", "smiles": "F[Si](F)(O[SiH3])O[SiH3] + O >> O[SiH3] + O[Si](F)(F)O[SiH3]", "free_energy_at_25_C_kJ_per_mol": {"ωB97M-V": 6.5, "PBE0-D3(BJ)": 7.6, "r²SCAN-D4": 5.5, "LC-ωPBE-D3(BJ)": 9.4, "CCSD(T)": 9.1, "ωB97M-V in C-PCM": 7.0}, "energy_without_thermal_terms_by_ωB97M-V_kJ_per_mol": 17.1}, "other_saddles_or_held_points": {"about": "These are the structures' own B3LYP-D4 energies, with no thermal terms, above the reactants' complex. None is on the paths above.", "list": [{"between": ["intermediate 1", "an adduct"], "is_a_saddle": true, "energy_kJ_per_mol": 121.4, "changing_bonds_ang": ["O–H 1.25", "O–H 1.19"]}]}, "starts_in_the_search": 14689, "series": ["Si–OSiH₃, with F or OSiH₃ on the centre, in which what changes is the number of OSiH₃ groups on the centre", "Si(OSiH₃)–OSiH₃, with OH or F on the centre, in which what changes is the number of F groups on the centre", "Si(OSiH₃)F₂–OSiH₃ with each etchant"], "structures_ang": {"the separate cluster": ["F 0.261 2.665 0.626", "Si -0.542 1.388 0.104", "F -1.991 1.951 -0.260", "O 0.155 0.840 -1.214", "Si 0.895 -0.224 -2.245", "O -0.681 0.331 1.283", "Si -0.407 -1.057 2.145", "H 0.279 -0.064 -3.579", "H 0.693 -1.600 -1.737", "H 2.336 0.105 -2.293", "H 0.588 -1.880 1.422", "H 0.105 -0.674 3.479", "H -1.691 -1.781 2.269"], "the reactants' complex": ["F -2.436 0.335 -0.679", "Si -1.426 0.664 0.513", "F -2.343 1.471 1.550", "O -0.276 1.657 0.037", "Si 1.207 2.007 -0.613", "O -0.953 -0.669 1.245", "Si 0.121 -1.907 1.491", "O 0.179 -0.932 -1.630", "H 1.134 1.888 -2.086", "H 1.525 3.399 -0.230", "H 2.219 1.079 -0.065", "H -0.074 -2.375 2.880", "H 1.502 -1.410 1.306", "H -0.173 -3.001 0.540", "H -0.329 -1.743 -1.783", "H 0.124 -0.461 -2.476"], "saddle 1": ["F 0.004 -2.036 1.001", "Si -0.108 -1.306 -0.444", "F 0.016 -2.725 -1.273", "O 1.245 -0.601 -0.993", "Si 1.903 0.916 -1.115", "O -0.759 0.232 0.401", "Si -0.769 0.845 1.951", "O -1.599 -0.897 -1.241", "H 3.205 0.762 -1.800", "H 2.105 1.500 0.231", "H 1.008 1.788 -1.910", "H 0.584 0.676 2.525", "H -1.768 0.128 2.777", "H -1.121 2.280 1.864", "H -1.671 -0.045 -0.411", "H -2.275 -1.518 -1.562"], "the products' complex": ["F 0.290 3.099 -0.096", "Si 0.273 1.919 -1.176", "F 0.624 2.656 -2.549", "O 1.426 0.882 -0.805", "Si 2.056 -0.605 -0.438", "O -1.377 -0.934 0.107", "Si -1.459 -0.996 1.777", "O -1.196 1.292 -1.311", "H 1.467 -1.625 -1.333", "H 3.518 -0.522 -0.641", "H 1.752 -0.917 0.975", "H -0.930 0.313 2.215", "H -0.626 -2.108 2.290", "H -2.861 -1.173 2.222", "H -1.579 -1.725 -0.418", "H -1.375 0.444 -0.818"], "saddle 2": ["F -1.550 0.586 -1.623", "Si -0.401 0.263 -0.547", "F 0.703 1.334 -1.132", "O 0.405 -1.118 -0.765", "Si 1.842 -1.725 -1.318", "O -0.629 0.867 0.930", "Si -0.143 2.077 1.950", "O -1.958 -1.182 0.187", "H 1.784 -3.194 -1.156", "H 2.016 -1.375 -2.747", "H 2.959 -1.165 -0.522", "H -0.520 3.392 1.380", "H -0.835 1.864 3.239", "H 1.324 2.012 2.140", "H -2.799 -0.770 0.445", "H -2.199 -1.866 -0.460"], "intermediate 1": ["F -1.765 0.002 0.167", "Si -0.341 -0.649 -0.404", "F -1.085 -1.816 -1.237", "O 0.156 0.646 -1.254", "Si -0.340 2.200 -1.537", "O 0.314 -0.991 1.045", "Si -0.051 -0.769 2.645", "O 1.327 -1.603 -1.109", "H 0.697 2.836 -2.379", "H -1.639 2.199 -2.250", "H -0.472 2.934 -0.256", "H -1.280 -1.518 2.995", "H -0.242 0.672 2.928", "H 1.096 -1.290 3.422", "H 2.157 -1.294 -0.706", "H 1.467 -1.559 -2.071"], "saddle 3": ["F -0.682 2.263 0.319", "Si 0.120 1.059 -0.406", "F -0.163 1.649 -1.930", "O -0.686 -0.345 -0.561", "Si -1.630 -1.166 -1.646", "O 0.876 0.557 1.197", "Si 0.528 -0.651 2.293", "O 1.842 1.153 -0.638", "H -2.036 -2.430 -0.992", "H -2.828 -0.363 -1.986", "H -0.853 -1.454 -2.873", "H -0.907 -0.563 2.642", "H 1.369 -0.411 3.487", "H 0.838 -1.981 1.720", "H 1.883 0.857 0.519", "H 2.329 1.827 -1.143"], "intermediate 2": ["F 1.904 1.246 -0.984", "Si 1.177 -0.152 -0.613", "F 1.310 -0.764 -2.156", "O -0.457 -0.142 -0.559", "Si -1.750 -0.562 -1.506", "O 0.978 0.619 1.206", "Si -0.514 0.978 1.961", "O 2.096 -1.290 0.134", "H -1.688 -2.004 -1.838", "H -1.752 0.243 -2.749", "H -2.964 -0.274 -0.711", "H -1.241 1.972 1.154", "H -1.281 -0.265 2.153", "H -0.111 1.551 3.264", "H 1.798 0.788 1.703", "H 2.496 -1.944 -0.460"], "saddle 4": ["F 1.926 1.207 -1.017", "Si 1.238 -0.222 -0.772", "F 1.427 -0.815 -2.288", "O -0.374 -0.193 -0.657", "Si -1.771 -0.541 -1.481", "O 0.972 0.667 1.293", "Si -0.529 0.979 1.987", "O 2.113 -1.291 0.090", "H -1.799 -1.981 -1.823", "H -1.833 0.276 -2.715", "H -2.893 -0.202 -0.581", "H -1.273 1.935 1.141", "H -1.281 -0.284 2.133", "H -0.262 1.572 3.318", "H 1.775 0.873 1.798", "H 2.560 -1.981 -0.426"]}, "run_times": ["search by a learned potential (OrbMol-v2) plus a model of solvation, 2 runs (13 to 16 atoms): 125 to 851 s each on 16 vCPUs (AMD EPYC, Intel Xeon).", "convergence of saddles, with the descents to their ends, by B3LYP-D4 in C-PCM water, in PySCF, 7 runs (16 atoms): 174 to 520 s each on 8 vCPUs (AMD EPYC, Intel Xeon).", "relaxation of the lowest candidates by B3LYP-D4 in C-PCM water, in PySCF, 6 runs (16 atoms): 27 to 307 s each on 8 vCPUs (AMD EPYC, Intel Xeon).", "vibrations by B3LYP-D4 in C-PCM water, in PySCF, 9 runs (13 to 16 atoms): 110 to 285 s each on 16 vCPUs (AMD EPYC, Intel Xeon).", "def2-TZVPD single points in PySCF, in four functionals in SMD water, and in ωB97M-V also in C-PCM and a vacuum, 15 runs (3 to 16 atoms): 18 to 336 s each on 4 vCPUs (AMD EPYC, Intel Xeon).", "relaxation of the lowest candidates by B3LYP-D4 in C-PCM water, in PySCF, 4 runs (3 to 13 atoms): 17 to 294 s each on 4 vCPUs (AMD EPYC).", "search by a learned potential (OrbMol-v2) plus a model of solvation, 3 runs (3 to 10 atoms): 10 to 237 s each on 4 vCPUs (AMD EPYC, Intel Xeon).", "vibrations by B3LYP-D4 in C-PCM water, in PySCF, 3 runs (3 to 10 atoms): 7 to 150 s each on 4 vCPUs (AMD EPYC, Intel Xeon)."]}